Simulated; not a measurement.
{"formula": "NaCl", "space_group": "Fm-3m", "property": "the optical frequencies, with the atoms that move in each", "method": {"name": "lattice dynamics at Γ, starting from the crystal as relaxed in r²SCAN-L", "program": "VASP 6.6.1", "run_in": "r²SCAN-L", "as_run": ["VASP calculated the vibrations at Γ from displacements in r²SCAN-L, for the relaxed crystal."], "in_general": "The harmonic frequencies at the zone centre of the primitive cell are calculated in the ground state's own method and magnetic order, for a metal or an insulator. They leave out the longitudinal shift, anharmonicity and the rest of the zone, so they can't show that a crystal is stable. Against 15 or more crystals' measurements, r²SCAN's and HSE06's highest frequency was typically 2 or 3% off, more if soft. Our DFT code gives the force constants, or VASP the forces on displaced atoms, from which our own scripts take them. The scripts impose the crystal's symmetry and the acoustic sum rule, and find the modes."}, "notes": ["VASP calculated the vibrations at Γ from displacements in r²SCAN-L, for the relaxed crystal."], "structure": {"cell": {"a": 5.57}, "sites": [["Na", "4a", 0, 0, 0], ["Cl", "4b", 0.5, 0.5, 0.5]], "relaxed_in": "r²SCAN-L", "starting_structure": "a measured one from the Crystallography Open Database"}, "values": {"lowest_optical_vibration_at_Γ_in_cm⁻¹": 177, "highest_vibration_at_Γ_without_the_longitudinal_shift_in_cm⁻¹": 177}, "notes_on_the_results": {"notes": ["Optical vibrations at Γ in cm⁻¹: 177 (×3). Its kinetic energy is 61% Na and 39% Cl. In a polar crystal these are the transverse frequencies.", "Each element's frequency in cm⁻¹, if one of its atoms moved in every primitive cell, all in step, with the other atoms held, as a root mean square over sites and directions: Na 138 and Cl 111. That leaves out the forces between an atom and its own copies, the nearest 3.9 Å away, so an atom that moved alone could be far faster. The root mean square of all the frequencies at Γ, with the three acoustic ones as zero, is 125 cm⁻¹."]}, "run_times": {"this_calculation": ["VASP, r²SCAN-L forces in one displaced cell for Γ phonons, 4 runs (2 atoms, 6×6×6 k-mesh): 18 to 24 s each on 16 vCPUs (AMD EPYC), summing to 85 s."]}}